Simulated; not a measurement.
{"formula": "Tl2BaCr2O8", "space_group": "R-3m", "property": "spin–orbit splittings at the band edges", "method": {"name": "r²SCAN with spin–orbit coupling", "program": "dft", "known_error": "In our tests on 11 semiconductors with no atom heavier than tellurium, r²SCAN's split-off energies were typically 5% under the measured ones (in Carrier and Wei, arXiv:cond-mat/0403409), while its gaps are usually too narrow, and its spin splittings have had only one test against measurement (Sakano et al., arXiv:1205.3005)."}, "notes": ["The bands, and so the gap, were made self-consistent with spin–orbit coupling, with no atom moved.", "The crystal has an inversion, which with time reversal keeps every level twofold, so no band's spins are split.", "Coordinates of k are in the reciprocal axes of the conventional cell.", "The remaining notes are on the crystal's structure and ground state.", "In a chromate or an alkali metal's vanadate, the gap in r²SCAN can be too wide, as four were by 15 to 23% in our tests."], "structure": {"cell": {"a": 5.758, "c": 22.205}, "sites": [["Tl", "6c", 0, 0, 0.2007], ["Ba", "3a", 0, 0, 0], ["Cr", "6c", 0, 0, 0.403], ["O", "6c", 0, 0, 0.3293], ["O", "18h", 0.1556, 0.8444, 0.5724]], "relaxed_in": "r²SCAN", "starting_structure": "a calculated one from the Materials Cloud three-dimensional crystals database, as copied in the data set Massive Atomic Diversity"}, "values": {"r²SCAN_gap_without_the_coupling_eV": 2.73, "r²SCAN_gap_with_the_coupling_eV": 2.7, "valence_top_at": "zone-boundary point k = (0.5, 0, 0.5)", "conduction_bottom_at": "near k = (0.08, 0.08, 0)", "valence_spin_splitting_meV": 0, "valence_spin_splitting_coefficient_α_eV_Å": 0, "conduction_spin_splitting_meV": 0, "conduction_spin_splitting_coefficient_α_eV_Å": 0}, "ground_state": {"method": "r²SCAN", "program": "dft", "energy_above_hull_meV_per_atom": 0, "magnetic_order": "none"}, "notes_on_the_results": {"notes": ["Without the coupling, neither edge is a threefold level that lies clear of the other bands, so no split-off energy is given."]}, "run_times": {"this_property": ["r²SCAN+SOC single point with band energies (13 atoms, 49 k-points, with a search for the band edges): 1.8 min on 16 vCPUs (Intel Xeon)."]}}